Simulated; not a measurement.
{"formula": "Cd3ZnSe4", "space_group": "P-43m", "property": "doping limits", "method": {"name": "r²SCAN+rVV10 supercells of the charged native defects, at one k-point, corrected for their size, and set against HSE06's band edges", "program": "VASP 6.6.1, with our DFT code for the band edges and the permittivity, and pydefect 0.10.1 for the correction", "known_error": "Where two crystals' limits differed by 0.75 eV or more, the one with the lower value had reached the higher measured carrier density in 26 of 26 p-type pairs, mostly against three oxides, and 36 of 47 n-type ones, and in wide gaps the limits can be too hopeful by 0.7 eV or more."}, "notes": ["The limits are from vacancies of Cd, Zn and Se; interstitial Cd, Zn and Se; the antisites Se on Cd, Se on Zn, Cd on Se and Zn on Se. Net charges are in brackets, with any spin. With its electrons paired, each is taken at its usual charges, or, if it has none, at growing charges of both signs, up to one that is too great for it, and beyond 4 only as far as its ions' full charges lead. Unpaired electrons are tried where one of those states has a level for them. A listed state needn't be the defect's stable one anywhere in the gap, and at a high charge may include carriers that the host traps beside it. The supercell has 48 atoms, and its images lie 10.4 Å apart. There, at one mean-value k-point, away from Γ, VASP relaxed 52 defect structures with PBEsol, and then, with r²SCAN+rVV10, each defect's best at each charge that it held. A relaxation stops, often at its first step in the second functional, once it is predicted to gain under 4 meV more in the first or 8 meV in the second, and that gain is counted. One that runs out of steps may have up to 50 meV left. The size correction (after Kumagai and Oba) uses a static permittivity of 9.8.", "A limit is the Fermi level at which the first of these native defects costs nothing, and says nothing of whether a dopant dissolves or is shallow.", "The remaining notes are on the crystal's structure and ground state.", "The gap in r²SCAN+rVV10 is typically 20 to 30% too narrow, by our tests."], "caution": "Some of these results are doubtful; see the notes after them.", "values": {"host_band_gap_eV": 1.7, "p_type_limit_above_valence_band_eV": -0.2, "n_type_limit_below_conduction_band_eV": -0.72, "growth_for_these_limits": "the best for each doping"}, "structure": {"cell": {"a": 5.984}, "sites": [["Cd", "3c", 0, 0.5, 0.5], ["Zn", "1a", 0, 0, 0], ["Se", "4e", 0.2376, 0.2376, 0.2376]], "relaxed_in": "r²SCAN+rVV10", "starting_structure": "a calculated one from the Materials Project"}, "ground_state": {"method": "r²SCAN+rVV10", "program": "our DFT code", "energy_above_hull_meV_per_atom": 9, "magnetic_order": "none"}, "notes_on_the_results": {"notes": ["Aligned by the mean electrostatic potential, HSE06's valence-band top lies 0.28 eV below r²SCAN+rVV10's, and its conduction-band bottom 0.25 eV above r²SCAN+rVV10's, whose gap is 1.16 eV with the supercell's settings. The chemical potentials are bounded by the crystal's competing phases, calculated in our DFT code with r²SCAN+rVV10 at 0 K. Any lower form of its own formula is ignored. These energies put the crystal 9 meV per atom above its competing phases of other formulas, which is within the functional's error, so it is taken as level with them, which narrows the chemical potentials' range or fixes them.", "p-type limit: −0.20 eV, counted from the valence-band top into the gap, and so inside the band. Only with the Fermi level there would interstitial Zn (2+) cost nothing. By HSE06's edges that is too near the edge to tell whether p-type doping is hindered. This is with chemical potentials, counted from the elements at 0 K, of −1.45 eV for Cd, −1.66 eV for Zn and 0.00 eV for Se, in equilibrium with elemental Se, solid CdSe from the Materials Project and solid ZnSe from the Materials Project.", "In that growth, with the Fermi level at the valence-band top, the formation energies, in the order in which the donors would pin it, are 0.39 eV for interstitial Zn (2+), 0.59 eV for interstitial Cd (2+), 0.84 eV for Se on Cd (2+), 0.90 eV for Se on Zn (2+), 1.13 eV for the Se vacancy (2+), 3.15 eV for Zn on Se (4+), 3.28 eV for Cd on Se (4+), 2.99 eV for Cd on Se (3+, spin 1/2), 1.00 eV for Se on Cd (+, spin 1/2), 1.08 eV for Se on Zn (+, spin 1/2), 3.38 eV for Zn on Se (3+, spin 1/2), 2.68 eV for Cd on Se (2+), 3.35 eV for Zn on Se (2+), 2.44 eV for interstitial Zn (+, spin 1/2), 2.54 eV for interstitial Cd (+, spin 1/2), 3.38 eV for the Se vacancy (+, spin 1/2), 4.02 eV for Cd on Se (+, spin 1/2) and 4.54 eV for Zn on Se (+, spin 1/2). Where a defect costs more at a greater charge, by these energies it never takes that charge with the Fermi level in the gap. Interstitial Zn (2+) has 4 Se at 2.50 Å.", "n-type limit: −0.72 eV, counted from the conduction-band bottom into the gap, and so inside the band. Only with the Fermi level there would the Zn vacancy (2−) cost nothing. This is with chemical potentials, counted from the elements at 0 K, of 0.00 eV for Cd, −0.20 eV for Zn and −1.45 eV for Se, in equilibrium with elemental Cd, solid CdSe from the Materials Project and solid ZnSe from the Materials Project.", "In that growth, with the Fermi level at the conduction-band bottom, the formation energies, in the order in which the acceptors would pin it, are 1.44 eV for the Zn vacancy (2−), 1.50 eV for the Cd vacancy (2−), 2.33 eV for the Se vacancy (2−), 6.87 eV for Zn on Se (4−), 3.49 eV for Cd on Se (2−), 3.51 eV for Zn on Se (2−), 3.52 eV for interstitial Se (2−), 5.38 eV for Zn on Se (3−, spin 1/2), 5.41 eV for Cd on Se (3−, spin 1/2), 7.48 eV for Cd on Se (4−), 1.96 eV for the Se vacancy (−, spin 1/2), 2.48 eV for the Zn vacancy (−, spin 1/2), 2.80 eV for the Cd vacancy (−, spin 1/2), 2.84 eV for Cd on Se (−, spin 1/2), 2.98 eV for Zn on Se (−, spin 1/2) and 3.74 eV for interstitial Se (−, spin 1/2). Where a defect costs more at a greater charge, by these energies it never takes that charge with the Fermi level in the gap. Around the Zn vacancy (2−), its 4 nearest Se (at first 2.46 Å away) move about 0.15 Å inwards.", "Se on Cd (4+), Se on Cd (3+), Se on Zn (4+) and Se on Zn (3+) are left out, since each doesn't hold that charge here, and takes electrons from the valence band or from distant atoms. Whether a defect holds a charge was tested only in PBEsol or r²SCAN, so a state that is left out might be held with the Fermi level between r²SCAN's band edge and HSE06's. The p-type limit lies beyond r²SCAN's own band edge, so such a state could pin the Fermi level sooner. A hole or an electron in a wide orbital that is made of a band's own states is taken to move with that band's edge from r²SCAN to HSE06. The formation energies above include that change, which is 0.28 eV for the Cd vacancy (−, spin 1/2), 0.50 eV for Cd on Se (4−), 0.25 eV for Cd on Se (3−, spin 1/2) and 0.25 eV for Zn on Se (3−, spin 1/2). Far inside a band, a charge state that wasn't calculated can form first. So may one that the defect doesn't hold at the band's edge. Such a limit can therefore be too hopeful, by up to about 1 eV."]}, "run_times": {"this_property": ["Our DFT code, r²SCAN single point, 2 runs (8 atoms): 8 s (54 k-points) and 8 s (256 k-points) on 4 vCPUs (AMD EPYC).", "Our DFT code, r²SCAN single point with band energies, 3 runs (8 atoms): from 5 s (5×5×5 k-mesh, bands at 4 k-points) to 9 s (54 k-points, bands at 19 k-points) on 4 vCPUs (AMD EPYC), summing to 21 s.", "Our DFT code, HSE06 single point (8 atoms, 5×5×5 k-mesh): 32 s on 16 vCPUs (AMD EPYC).", "Our DFT code, r²SCAN DFPT Γ-point phonons, permittivity and Born charges with their ground state (8 atoms, 108 k-points, 500-point k-mesh for the density and further k-points of its own for the field's response): 44 s on 16 vCPUs (AMD EPYC).", "pydefect, finite-size charge corrections, 86 runs: 2 to 3 s each on 4 vCPUs, summing to 3.7 min.", "Its runs, timed or not, include those on the perfect crystal, and any on an element, but not those behind its hull of competing phases."]}}